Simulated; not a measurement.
{"material": "amorphous SiO₂/largely crystalline HfO₂ with an oxide layer of 50% Mg and 50% Po, at 10.9×10¹⁴ cations/cm²", "family": "thinner and thicker dipole layers between amorphous silica and largely crystalline hafnia", "design": {"dopant": "Mg", "codopant": "Po", "share": 50, "cations": 12}, "added_cations_1e14_per_cm2": {"Mg": 5.44, "Po": 5.44}, "method": "Learned potentials made this structure. NEP89 quenched the two films, and PET-MAD relaxed them, and then, with every mass set to 25 u, melted the middle of the stack at 5000 K, held it at 3200 K for 4.5 ps, cooled it to 1400 K in 9 ps and then to 100 K, and relaxed it. r²SCAN at 500 eV (PAW, Γ point, dipole correction) then relaxed it for up to 12 steps, towards 0.12 eV/Å. Atoms tagged 0 stayed where the potentials put them, and those tagged 2 moved as one body. The undoped stacks' and crystalline oxides' values were calculated beforehand in the DFT code, with the same PAW files. A threshold shift is the vacuum step of a blank, which is the same stack with a layer of HfO₂, less this stack's. The blank's layer has as many cations as this one. What HSE06 adds to the blank is taken from a blank with eight. No cell was tested for whether bonds still join the silica to the hafnia.", "check_against_measurements": "At this dose the method failed its check. With La, Al and Y, mean shifts from the blank were 0.37 V off, where predicting no shift gives 0.29, though the three came out in the measured order. From the stack with no layer, which wasn't the check's zero, they were 0.20 V off. The measured values were interpolated or scaled from other doses, and the other elements and quantities are unchecked at this one. Measured with Mg alone, in other stacks: −0.2 V (Ritzenthaler et al., ICICDT 2015) and −0.5 V (Sato et al., VLSI Symposium 2008), both at unknown doses. No measured shift was compared for Po.", "limits": "There is no silicon channel, gate metal or fixed charge, and the layer was put at the interface by hand. The potentials have no explicit long-range electrostatics. PET-MAD's energies favour large dipoles more than r²SCAN's do, so it probably exaggerates differences between layers. The slab's free faces can set its gap. The melt's height is fixed by an assumed volume for each oxide, which the added thickness mostly repeats.", "note": "This is one small glass. Its step scatters from glass to glass by 0.6 to 1.2 V, depending on the layer, so only the mean of many is a prediction. A state's shares are as the DFT code divides it among the atoms, and another division would give other shares.", "zero_of_the_shifts": "The blank only adds HfO₂ to HfO₂, which should shift nothing, yet its vacuum step lies 0.41 ± 0.05 V from that of the stack with no layer, for an unknown cause. So the zero of these shifts is unsure by about that much, and those from the blank were mostly more negative than the measured ones.", "threshold_shift_of_all_cells_V": {"mean": -0.661, "standard_error": 0.072, "cells": 127, "mean_from_the_stack_with_no_layer": -0.252}, "r2SCAN": {"vacuum_step_hafnia_less_silica_eV": -0.412, "slab_gap_eV": 2.915, "highest_filled_state_shares": {"Si": 0.0, "O": 0.93, "Hf": 0.04, "Mg": 0.0, "Po": 0.03}, "lowest_empty_state_shares": {"Si": 0.04, "O": 0.51, "Hf": 0.0, "Mg": 0.0, "Po": 0.44}, "threshold_shift_V": -1.581, "largest_force_left_eV_per_angstrom": 0.352, "dopants": {"Mg": {"effective_coordination_number": 4.73, "oxygen_bond_angstrom": 2.057, "share_of_its_oxygens_on_Si": 0.55, "share_of_its_oxygens_on_Hf": 0.36}, "Po": {"effective_coordination_number": 4.02, "oxygen_bond_angstrom": 2.118, "share_of_its_oxygens_on_Si": 0.38, "share_of_its_oxygens_on_Hf": 0.5}}, "Si_O_Si_bridges": 40, "oxygens_on_one_Si": 16, "O_O_bonds": 0}, "structure_from_the_learned_potentials": {"cell_angstrom": [10.5, 10.5, 30.0], "elements": "Si Si Si O O Si O Si O O O O O Si O Si O Si O O O Si O O Si O O O O O Si Si Si O Si Si O Si O O O O Si O Si O O O O O Si Si O O O Si Si O O O Si O O Si O O O O O O O O O O Hf O Hf Hf Hf O O Hf O O O O O O Hf Hf O Hf Hf O O Hf Hf O O Hf Hf Hf O O O Hf O Hf O Hf Hf O O O O O Hf O O Hf O O O O O O O O O O Hf O O O O O Hf O O Hf O O O Hf O Mg O O Mg Po O O O O Po O Mg Po O Mg O O Po O O Po O Mg Po O O Mg O O", "tags": "011111111000010101011101111100100011001111100111110000000001000010010111211122221121122112212122121221212111221211121122111121211211222121222221111111111111111111111111111111", "positions_angstrom": [[6.223, 4.49, 6.583], [5.42, 4.521, 9.361], [9.31, 2.055, 10.599], [2.302, 6.909, 9.274], [9.397, 8.386, 13.123], [2.589, 5.373, 9.77], [2.864, 5.29, 11.317], [9.24, 7.402, 11.84], [2.452, 8.653, 11.124], [4.187, 0.811, 5.932], [7.568, 8.087, 6.034], [6.368, 3.982, 8.111], [7.666, 4.291, 5.835], [6.84, 9.922, 14.884], [9.73, 7.758, 7.515], [3.981, 8.55, 11.883], [4.166, 2.169, 8.126], [4.746, 2.277, 11.469], [9.373, 4.705, 7.769], [7.885, 2.972, 14.671], [9.502, 6.184, 15.207], [1.406, 7.989, 10.024], [4.89, 8.663, 6.387], [0.134, 1.207, 10.926], [7.203, 0.932, 12.262], [6.106, 5.814, 10.04], [7.843, 7.529, 10.93], [7.058, 0.003, 10.919], [3.679, 10.112, 8.226], [10.27, 10.38, 7.243], [7.503, 0.175, 9.34], [9.988, 9.17, 8.257], [6.169, 7.696, 6.843], [6.127, 0.39, 8.408], [6.432, 7.39, 10.073], [4.446, 3.911, 15.723], [9.416, 6.224, 5.486], [9.2, 7.764, 5.98], [9.616, 3.558, 10.142], [1.207, 4.691, 9.287], [3.758, 4.43, 17.159], [0.852, 0.681, 21.165], [10.297, 5.655, 13.906], [8.571, 9.499, 8.934], [10.389, 3.931, 8.782], [5.194, 8.202, 10.836], [8.407, 1.515, 9.356], [1.573, 0.599, 13.512], [0.022, 7.611, 10.793], [5.838, 1.768, 12.53], [9.216, 4.729, 6.139], [3.746, 9.859, 6.606], [6.428, 7.874, 8.466], [5.076, 3.48, 5.977], [2.205, 9.547, 6.065], [0.645, 10.102, 5.91], [0.906, 2.618, 6.24], [0.977, 9.071, 8.877], [0.717, 1.18, 5.438], [5.375, 3.421, 10.564], [3.995, 2.358, 6.506], [5.842, 6.102, 6.545], [2.51, 2.918, 6.114], [4.596, 0.791, 8.889], [4.408, 1.011, 10.442], [0.59, 2.769, 7.86], [10.373, 3.712, 5.563], [3.931, 7.541, 13.141], [10.183, 8.895, 5.214], [7.596, 0.156, 13.595], [3.303, 2.373, 12.229], [3.868, 10.066, 12.514], [9.672, 4.602, 22.963], [7.944, 7.379, 17.1], [8.349, 4.417, 19.657], [0.142, 4.042, 13.98], [0.923, 0.467, 23.256], [6.172, 8.376, 24.353], [2.668, 3.129, 24.356], [6.172, 9.85, 22.964], [4.426, 0.576, 21.084], [9.512, 1.629, 20.57], [6.171, 1.877, 22.771], [6.161, 5.278, 19.188], [1.687, 1.281, 16.844], [4.42, 1.833, 24.728], [0.922, 1.838, 24.729], [4.504, 7.26, 16.682], [6.253, 1.97, 20.612], [9.672, 3.131, 24.356], [2.673, 9.852, 22.97], [2.525, 6.955, 20.678], [6.169, 3.128, 24.355], [4.154, 2.276, 15.741], [0.922, 7.086, 24.729], [9.675, 8.38, 24.358], [0.739, 2.759, 18.022], [2.672, 1.88, 22.77], [9.658, 2.437, 16.518], [4.422, 0.466, 23.255], [4.419, 5.714, 23.249], [4.066, 8.704, 18.166], [6.175, 7.126, 22.766], [1.175, 8.508, 20.629], [7.918, 1.833, 24.727], [3.682, 1.494, 17.65], [5.878, 7.905, 18.824], [2.621, 10.259, 20.716], [7.923, 7.083, 24.722], [0.921, 5.719, 23.253], [6.257, 6.88, 20.566], [0.918, 4.28, 24.782], [7.866, 0.57, 21.091], [1.262, 6.421, 13.925], [3.746, 8.552, 20.217], [4.42, 4.274, 24.777], [9.863, 7.415, 20.524], [0.842, 5.984, 21.154], [9.678, 1.882, 22.772], [2.672, 8.378, 24.356], [4.391, 5.997, 21.071], [7.877, 3.171, 21.166], [2.052, 8.174, 17.76], [2.939, 5.924, 18.931], [7.92, 4.275, 24.778], [7.927, 5.867, 21.131], [9.674, 9.852, 22.969], [7.935, 8.215, 20.281], [5.991, 4.319, 16.095], [6.171, 4.6, 22.964], [0.839, 9.918, 17.62], [8.13, 4.471, 17.544], [4.423, 7.081, 24.722], [2.67, 7.129, 22.769], [9.682, 7.132, 22.77], [10.15, 3.381, 19.675], [7.92, 5.714, 23.251], [9.871, 8.803, 18.58], [2.669, 4.602, 22.967], [7.922, 0.464, 23.256], [4.424, 9.523, 24.78], [7.92, 9.524, 24.781], [0.924, 9.528, 24.786], [4.273, 4.216, 19.401], [7.785, 2.267, 18.989], [3.009, 5.737, 13.129], [3.753, 4.762, 14.592], [2.594, 10.419, 18.733], [4.706, 8.293, 14.885], [7.376, 2.7, 16.848], [3.899, 4.863, 8.904], [0.068, 9.164, 15.744], [4.876, 3.35, 20.985], [7.816, 10.255, 16.148], [2.13, 0.718, 11.556], [5.208, 2.53, 18.58], [3.688, 0.627, 14.382], [1.256, 8.851, 14.117], [6.775, 8.308, 14.675], [8.67, 7.962, 15.059], [4.882, 10.387, 17.659], [2.598, 2.831, 18.89], [2.425, 6.066, 16.9], [9.546, 6.069, 19.126], [9.458, 5.909, 12.512], [7.785, 9.055, 18.27], [10.388, 0.94, 18.734], [6.258, 6.135, 17.252], [9.719, 2.288, 14.457], [0.794, 4.724, 17.259], [8.409, 2.013, 11.971], [9.506, 5.839, 17.148], [2.867, 9.33, 15.261], [5.3, 10.299, 14.926]]}, "structure_after_r2SCAN": {"cell_angstrom": [10.5, 10.5, 30.0], "elements": "Si Si Si O O Si O Si O O O O O Si O Si O Si O O O Si O O Si O O O O O Si Si Si O Si Si O Si O O O O Si O Si O O O O O Si Si O O O Si Si O O O Si O O Si O O O O O O O O O O Hf O Hf Hf Hf O O Hf O O O O O O Hf Hf O Hf Hf O O Hf Hf O O Hf Hf Hf O O O Hf O Hf O Hf Hf O O O O O Hf O O Hf O O O O O O O O O O Hf O O O O O Hf O O Hf O O O Hf O Mg O O Mg Po O O O O Po O Mg Po O Mg O O Po O O Po O Mg Po O O Mg O O", "tags": "011111111000010101011101111100100011001111100111110000000001000010010111211122221121122112212122121221212111221211121122111121211211222121222221111111111111111111111111111111", "positions_angstrom": [[6.223, 4.49, 6.583], [5.38, 4.494, 9.327], [9.287, 2.031, 10.563], [2.305, 6.9, 9.118], [9.38, 8.277, 12.977], [2.604, 5.374, 9.636], [2.908, 5.298, 11.17], [9.195, 7.296, 11.705], [2.382, 8.534, 11.079], [4.187, 0.811, 5.932], [7.568, 8.087, 6.034], [6.368, 3.982, 8.111], [7.666, 4.291, 5.835], [6.724, 9.655, 14.659], [9.73, 7.758, 7.515], [3.912, 8.433, 11.818], [4.166, 2.169, 8.126], [4.646, 2.252, 11.436], [9.373, 4.705, 7.769], [7.751, 2.888, 14.439], [9.374, 6.04, 15.047], [1.379, 7.905, 9.939], [4.89, 8.663, 6.387], [0.103, 1.181, 10.9], [7.119, 0.919, 12.205], [6.046, 5.78, 10.021], [7.803, 7.485, 10.843], [7.014, -0.015, 10.872], [3.679, 10.112, 8.226], [10.27, 10.38, 7.243], [7.494, 0.168, 9.313], [9.988, 9.17, 8.257], [6.169, 7.696, 6.843], [6.127, 0.39, 8.408], [6.382, 7.348, 10.037], [4.061, 3.51, 15.509], [9.416, 6.224, 5.486], [9.2, 7.764, 5.98], [9.63, 3.535, 10.141], [1.195, 4.707, 9.252], [3.363, 4.001, 16.927], [0.421, 0.211, 20.875], [10.161, 5.501, 13.751], [8.571, 9.499, 8.934], [10.389, 3.931, 8.782], [5.14, 8.147, 10.783], [8.386, 1.515, 9.315], [1.484, 0.399, 13.36], [-0.016, 7.471, 10.655], [5.757, 1.756, 12.484], [9.216, 4.729, 6.139], [3.746, 9.859, 6.606], [6.428, 7.874, 8.466], [5.076, 3.48, 5.977], [2.205, 9.547, 6.065], [0.645, 10.102, 5.91], [0.906, 2.618, 6.24], [0.977, 9.071, 8.877], [0.717, 1.18, 5.438], [5.274, 3.397, 10.525], [3.995, 2.358, 6.506], [5.842, 6.102, 6.545], [2.51, 2.918, 6.114], [4.596, 0.791, 8.889], [4.391, 0.96, 10.432], [0.59, 2.769, 7.86], [10.373, 3.712, 5.563], [3.815, 7.38, 13.029], [10.183, 8.895, 5.214], [7.509, 0.088, 13.512], [3.16, 2.315, 12.098], [3.817, 9.949, 12.42], [9.238, 4.115, 22.675], [7.547, 7.01, 16.854], [7.924, 3.986, 19.38], [-0.008, 3.894, 13.842], [0.488, -0.02, 22.968], [5.737, 7.888, 24.064], [2.233, 2.642, 24.067], [5.737, 9.362, 22.675], [4.022, 0.118, 20.777], [9.089, 1.206, 20.321], [5.737, 1.39, 22.482], [5.753, 4.852, 18.904], [1.308, 0.925, 16.615], [3.985, 1.345, 24.44], [0.487, 1.35, 24.44], [4.211, 6.877, 16.398], [5.811, 1.52, 20.325], [9.237, 2.644, 24.067], [2.238, 9.365, 22.681], [2.104, 6.504, 20.413], [5.734, 2.64, 24.066], [3.793, 1.881, 15.524], [0.487, 6.598, 24.44], [9.24, 7.893, 24.069], [0.364, 2.388, 17.831], [2.238, 1.392, 22.481], [9.342, 2.15, 16.326], [3.987, -0.022, 22.966], [3.985, 5.226, 22.96], [3.664, 8.263, 17.89], [5.74, 6.638, 22.478], [0.753, 8.059, 20.346], [7.483, 1.345, 24.438], [3.288, 1.068, 17.436], [5.469, 7.496, 18.591], [2.202, 9.812, 20.461], [7.488, 6.595, 24.434], [0.486, 5.231, 22.964], [5.835, 6.438, 20.306], [0.483, 3.792, 24.493], [7.447, 0.109, 20.747], [1.13, 6.287, 13.772], [3.306, 8.103, 19.935], [3.986, 3.786, 24.488], [9.454, 6.973, 20.296], [0.422, 5.526, 20.853], [9.243, 1.394, 22.483], [2.238, 7.89, 24.067], [3.967, 5.528, 20.782], [7.459, 2.698, 20.863], [1.648, 7.724, 17.442], [2.554, 5.518, 18.655], [7.485, 3.788, 24.489], [7.479, 5.396, 20.856], [9.24, 9.365, 22.68], [7.527, 7.764, 20.036], [5.612, 3.907, 15.825], [5.736, 4.112, 22.675], [0.434, 9.546, 17.424], [7.717, 4.157, 17.241], [3.988, 6.593, 24.433], [2.236, 6.642, 22.48], [9.248, 6.644, 22.481], [9.734, 2.97, 19.435], [7.486, 5.227, 22.962], [9.452, 8.405, 18.316], [2.234, 4.114, 22.678], [7.487, -0.024, 22.967], [3.989, 9.035, 24.492], [7.486, 9.037, 24.492], [0.489, 9.04, 24.497], [3.876, 3.803, 19.151], [7.361, 1.929, 18.625], [2.894, 5.588, 13.008], [3.385, 4.372, 14.375], [2.189, 9.99, 18.472], [4.591, 8.041, 14.76], [7.048, 2.384, 16.536], [3.892, 4.842, 8.767], [-0.137, 8.913, 15.495], [4.463, 2.904, 20.718], [7.718, 9.749, 15.95], [2.073, 0.612, 11.476], [4.805, 2.11, 18.311], [3.525, 0.294, 14.289], [1.115, 8.624, 13.948], [6.645, 8.077, 14.281], [8.5, 7.811, 14.978], [4.502, 9.956, 17.446], [2.216, 2.412, 18.685], [2.04, 5.642, 16.652], [9.117, 5.656, 18.882], [9.36, 5.792, 12.35], [7.387, 8.644, 18.088], [9.977, 0.556, 18.474], [5.909, 5.728, 17.004], [9.556, 2.162, 14.296], [0.419, 4.366, 17.027], [8.354, 1.972, 11.915], [9.13, 5.513, 16.93], [2.724, 9.062, 15.119], [5.21, 10.075, 14.806]]}, "run_times": ["melt and quench of 2 cells with the learned potential PET-MAD, 64 runs (174 atoms): 2,159 to 5,844 s each on 4 vCPUs (AMD EPYC, Intel Xeon).", "r²SCAN relaxation, 128 runs (174 atoms): 508 to 2,954 s each on 16 vCPUs (AMD EPYC, Intel Xeon).", "HSE06 single point, 4 runs (174 atoms): 959 to 1,443 s each on 16 vCPUs (AMD EPYC)."]}